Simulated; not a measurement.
{"formula": "Rb2PuAs2O6", "space_group": "P-3m1", "property": "relaxed structure and formation energy", "method": {"name": "r²SCAN+U (U = 1 eV on Pu)", "program": "dft", "known_error": "On 18 oxides and halides of Np and Pu in our tests, each left out of the fit of its elements' energies, it missed measured formation enthalpies by 0.04 eV per atom on average, but, partly against estimated enthalpies, it put some halides 0.05 to 0.27 too low."}, "notes": ["A learned potential took the relaxation's first steps, and DFT finished it. No distortion of lower symmetry was looked for, except any that an order of spins or orbitals brings, so the crystal may be unstable against one.", "The values with spin–orbit coupling rest on a further run, with no atom moved and the spins started along c. All the others leave it out.", "The hull is built from a list of measured and predicted phases of these elements, in the same method. Most of those were relaxed by a learned potential and then loosely by DFT, which in a few left the potential's cell as it was.", "The energies of the metals with a U, and of O₂, F₂ and Cl₂, each have a shift that is fitted to measured formation enthalpies.", "The density takes Pu's mass number as 244.", "The formation energy is relative to bcc Rb, Pu's fitted energy, black As (not its usual form) and O₂'s fitted energy.", "Our list of phases has no other structure of this formula, so none was compared.", "The moments on plutonium are the spins alone, without the orbital moment, which opposes the spin and is usually as large or larger. The real moments on plutonium, and their order, may be quite different, or they may vanish.", "Plutonium has no stable isotope, so this crystal is radioactive.", "Its gap is called direct or indirect in the zone of the magnetic cell, which is twice as large as the crystal's primitive cell and folds its bands.", "The formation energy isn't corrected for spin–orbit coupling.", "In our tests on NpO₂ and PuO₂, the gap in r²SCAN+U was 0.9 to 1.4 eV too narrow (against the measured gaps in McCleskey et al., J. Appl. Phys. 113, 013515, 2013).", "r²SCAN+U can choose the wrong magnetic order, or give one to a crystal that really has none.", "With a U, an order of the f orbitals can distort a crystal far more than it really does."], "caution": "Some of these results are doubtful; see the notes after them.", "structure": {"cell": {"a": 5.985, "c": 7.34}, "sites": [["Rb", "2d", "1/3", "2/3", 0.2063], ["Pu", "1a", 0, 0, 0], ["As", "2d", "1/3", "2/3", 0.7256], ["O", "6i", 0.1817, 0.8183, 0.8353]], "relaxed_in": "r²SCAN+U (U = 1 eV on Pu)", "before_relaxation": {"source": "a calculated one from the Alexandria database", "space_group": "C2/m", "cell": {"a": 10.462, "b": 6.043, "c": 7.329, "beta": 98.58}, "sites": [["Rb", "4i", 0.3118, 0, 0.7881], ["Pu", "2a", 0, 0, 0], ["As", "4i", 0.3621, 0, 0.2795], ["O", "4i", 0.1954, 0, 0.1717], ["O", "8j", 0.074, 0.2697, 0.8334]]}}, "values": {"formation_energy_eV_per_atom": -2.18, "energy_above_hull_meV_per_atom": 54, "band_gap_eV": 1.59, "gap_is_direct": false, "least_direct_gap_eV": 1.68, "density_g_per_cm3": 4.82, "volume_Å3_per_atom": 20.7, "magnetic_order": "antiferromagnetic", "kind_of_order_is_decided_in_this_method": true, "net_moment_μB_per_formula_unit": 0.0, "band_gap_with_spin_orbit_eV": 1.58, "dimensions_of_bonding": 3, "is_polar": false, "nearest_neighbours_Å": {"As–O": 1.77, "Pu–O": 2.24, "Rb–O": 3.01}, "neighbours": {"Rb": "9 O (6 at 3.01 and 3 at 3.14 Å), 5 As (3 at 3.49, 1 at 3.53 and 1 at 3.81 Å) and 3 Pu at 3.77 Å", "Pu": "6 O at 2.24 Å [PuO₆ octahedron, angles 86 to 94°]", "As": "3 O at 1.77 Å and 5 Rb (3 at 3.49, 1 at 3.53 and 1 at 3.81 Å)", "O": "1 As at 1.77 Å, 1 Pu at 2.24 Å and 3 Rb (2 at 3.01 and 1 at 3.14 Å)"}, "lowest_mixture_of_other_formulas": [{"formula": "RbAsO2", "space_group": "Pbcm", "share_of_atoms": 0.727, "formation_energy_eV_per_atom": -1.716, "structure_is_from": "the Materials Project"}, {"formula": "PuO2", "space_group": "Fm-3m", "share_of_atoms": 0.273, "formation_energy_eV_per_atom": -3.613, "structure_is_from": "the Materials Project"}], "energy_above_that_mixture_meV_per_atom": 54}, "notes_on_the_results": {"notes": ["The crystal's relaxation began in space group C2/m with 11 atoms in the primitive cell, and ended within 0.03 Å of the higher symmetry of space group P-3m1.", "Through its 6 O, Pu shares corners with 6 As. Through its 3 O, As shares corners with 3 Pu. That count leaves out Rb.", "An order of the f orbitals strains the crystal by up to 0.3% and shifts atoms by up to 0.02 Å, which is averaged out in the structure that is given.", "Occupations of the f shells' natural orbitals, out of 1 for each spin, with U = 1 eV on Pu: Pu, majority 0.99 × 4, 0.18, 0.13, 0.09 and minority 0.12, 0.10, 0.09, 0.05 × 3, 0.00. These 5f orbitals are found without spin–orbit coupling, which would mix them, so the real states are combinations of them.", "The electrons with a U may settle in several states, and this is the lowest that a search found in this cell. The orbitals with a U have less symmetry than the starting structure, and the atoms were free to follow."]}, "run_times": {"relaxation_and_ground_state": ["The learned potential PET-OMat, first guess at the structure, which DFT may not use (11 atoms): 12 s on 4 vCPUs (AMD EPYC).", "r²SCAN+U single point, 13 runs (spin-polarised): from 36 s (11 atoms, 36 k-points, light settings) to 99 s (11 atoms, 90 k-points, light settings) on 4 vCPUs (Intel Xeon), summing to 14 min.", "r²SCAN+U single point, 8 runs (spin-polarised, light settings): from 14 s (22 atoms, 45 k-points) to 85 s (44 atoms, 12 k-points) on 16 vCPUs (Intel Xeon), summing to 4.8 min.", "r²SCAN+U search for the lowest filling of the orbitals, 2 runs (spin-polarised, light settings): 72 s (11 atoms, 16 k-points) and 3.5 min (22 atoms, 6 k-points) on 4 vCPUs (Intel Xeon).", "r²SCAN+U relaxation, 8 runs (spin-polarised): from 38 s (11 atoms, 48 k-points, 2 steps) to 83 min (22 atoms, 24 k-points, 31 steps) on 16 vCPUs, summing to 2.1 h.", "r²SCAN+U relaxation (22 atoms, 108 k-points, spin-polarised, 2 steps): 11 min on 32 vCPUs (Intel Xeon).", "r²SCAN+U relaxation, with its SCF unconverged, 4 runs (22 atoms, spin-polarised): from 2.5 min (24 k-points) to 8.7 min (108 k-points) on 16 vCPUs (Intel Xeon), summing to 18 min.", "r²SCAN+U single point with band energies, 3 runs (22 atoms, spin-polarised): from 48 s (18 k-points, bands at 10 k-points) to 3.1 min (108 k-points, bands at 82 k-points) on 16 vCPUs (Intel Xeon), summing to 6.3 min.", "r²SCAN+U+SOC single point with band energies (22 atoms, 18 k-points, bands at 10 k-points): 4.5 min on 16 vCPUs (Intel Xeon).", "Together these used 50 vCPU-hours."]}}